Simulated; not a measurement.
{"series": "Films of ScCo2Si2 (ThCr2Si2 type) with diffuse faces", "what_changes": "the face and the current's direction", "about": "These values are gathered from the members' own records, and the series may have further members that aren't given here. A pair of members is compared in the methods that have both. The methods disagree on it if two put it in opposite orders, each by more than any stated margin, and it's otherwise too close to tell if one is within that margin. Signs are counted likewise. A percentage is null where the mean size is within the margin. Agreement between methods doesn't show that they're right.", "quantities": [{"quantity": "the resistivity at 10 nm and 295 K, in µΩ cm", "methods_and_checks": ["Plane-wave PAW DFT, on perfect crystals, each at its functional's own 0 K lattice. Each film or square line is a flawless single crystal at 295 K, with the bulk's bands, and with walls that are assumed to scatter every electron diffusely. Grain boundaries, liners, surface states and confinement are left out, so the narrowest widths only show that model's limit. It's solved in the relaxation-time approximation, in which each state takes the transport time of the nearest patch of the Fermi surface in the bulk's full Boltzmann solution for scattering by phonons. A mean is over 192 evenly spread orientations, as for long grains in series. This model passed its lab check on elemental metals' films. With diffuse faces the main method differed from 16 measured rises in resistivity of thin single-crystal films, of 6 elemental metals and nearly all from one laboratory, by 39% on average (12 too low), where our limit for passing is 50%, and gave about half of the one magnet's. It differed from 12 less certain values by a factor of 1.5 on average. An earlier study of this model missed a stricter limit on more films. Lines are unchecked. No compound has a firm check. The indices count a conventional cell whose a, b and c are 3.75, 3.75 and 9.54 Å."], "members": [{"member": "(001), with the current along [100]", "r²SCAN": 29.9, "PBEsol": 33.4, "RPBE": 35.3}, {"member": "(001), with the current at right angles to [100]", "r²SCAN": 29.9, "PBEsol": 33.4, "RPBE": 35.3}, {"member": "(100), with the current along [010]", "r²SCAN": 27.5, "PBEsol": 30.9, "RPBE": 32.6}, {"member": "(100), with the current at right angles to [010]", "r²SCAN": 13.2, "PBEsol": 14.4, "RPBE": 15.6}, {"member": "(110), with the current along [1-10]", "r²SCAN": 25.3, "PBEsol": 29.0, "RPBE": 30.8}, {"member": "(110), with the current at right angles to [1-10]", "r²SCAN": 12.8, "PBEsol": 14.0, "RPBE": 15.1}, {"member": "(101), with the current along [010]", "r²SCAN": 27.8, "PBEsol": 31.2, "RPBE": 32.9}, {"member": "(101), with the current at right angles to [010]", "r²SCAN": 15.0, "PBEsol": 16.7, "RPBE": 17.8}, {"member": "(111), with the current along [1-10]", "r²SCAN": 26.2, "PBEsol": 29.9, "RPBE": 31.7}, {"member": "(111), with the current at right angles to [1-10]", "r²SCAN": 14.2, "PBEsol": 15.7, "RPBE": 16.8}], "agreement": {"margin": 0.2, "all methods": {"on_each_member's_sign": {"agree": 10, "disagree": 0}, "on_each_pair's_order": {"agree": 44, "disagree": 0, "too_close_to_tell": 1}}, "PBEsol against r²SCAN": {"on_each_member's_sign": {"agree": 10, "disagree": 0}, "on_each_pair's_order": {"agree": 44, "disagree": 0, "too_close_to_tell": 1}, "mean_difference": 2.68, "mean_absolute_difference_as_percent_of_the_mean_size": 12.1, "mean_absolute_difference_in_changes_between_members_as_percent_of_their_mean_size": 14.7}, "RPBE against r²SCAN": {"on_each_member's_sign": {"agree": 10, "disagree": 0}, "on_each_pair's_order": {"agree": 44, "disagree": 0, "too_close_to_tell": 1}, "mean_difference": 4.21, "mean_absolute_difference_as_percent_of_the_mean_size": 19.0, "mean_absolute_difference_in_changes_between_members_as_percent_of_their_mean_size": 19.2}}}]}